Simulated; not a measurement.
{"formula": "CuGaF6", "space_group": "R-3", "property": "orbital make-up of the electronic states", "method": {"name": "r²SCAN, with Löwdin's projections of the states", "program": "our DFT code", "known_error": "In our tests on 61 crystals, our DFT code and VASP agreed within 0.05 eV on a centre and 1 point on a share nine times in ten, but another choice of orbitals often changes a share by 10 to 60% of itself, and typically moves a centre by 0.1 eV, or by 0.3 for an early metal's d and 0.7 for a metal's p."}, "notes": ["Our DFT code projects the states on free atoms' orbitals, made orthogonal by Löwdin's method, and our own script averages over energy, so counts and shares are approximate.", "A shell's centre is the mean energy of the middle 80% of its filled states, over all its element's atoms, and its marks are the means around their 10% and 90% points. Its count includes its share of the bonds, so a formally empty shell has one too.", "What a shell has below the lowest energy that is counted, as in the 2s bands of N, O and F, is left out, so its count can be short.", "Energies are from the valence-band top, and states are counted down to −12 eV, or −17 for Ga 4s. A shell may have gaps between its marks, so its centre is a mean and needn't be a level. Weight in a distant band can pull a mark far out, and the centre too.", "The shares of the highest filled and the lowest empty state are means over any states that are degenerate with them. Those within 0.3 eV can differ, since a flatter band nearby can outweigh that state.", "The rest of the states lies in shells that aren't named, such as most elements' outer s, or in no orbital, as between the atoms. Most metals' empty p shells aren't projected on, so their neighbours' counts and shares take in part of that weight.", "The remaining notes are on the crystal's structure and ground state.", "r²SCAN can choose the wrong magnetic order, or give one to a crystal that really has none."], "caution": "The crystal's structure or ground state is in some doubt; see the notes after the results.", "structure": {"cell": {"a": 4.853, "c": 13.079}, "sites": [["Cu", "3a", 0, 0, 0], ["Ga", "3b", 0, 0, 0.5], ["F", "18f", 0.0009, 0.3669, 0.7501]], "relaxed_in": "r²SCAN", "starting_structure": "a calculated one, made by putting other elements into a structure from the Materials Project or the Crystallography Open Database and relaxing it with the learned potential PET-OMat"}, "values": {"filled_shells": {"Cu 3d": {"electrons_per_atom": 8.6, "centre_eV": -3.05, "lower_mark_eV": -5.2, "upper_mark_eV": -0.6}, "Ga 4s": {"electrons_per_atom": 0.4, "centre_eV": -5.51, "lower_mark_eV": -6.2, "upper_mark_eV": -2.5}, "Ga 4p": {"electrons_per_atom": 0.5, "centre_eV": -3.21, "lower_mark_eV": -5.0, "upper_mark_eV": -1.4}, "F 2p": {"electrons_per_atom": 5.6, "centre_eV": -1.78, "lower_mark_eV": -4.6, "upper_mark_eV": -0.3}}, "shares_within_0.3_eV_of_the_valence_band_top_percent": {"F 2p": 79, "Cu 3d": 19, "the rest": 2}, "shares_within_0.3_eV_of_the_conduction_band_bottom_percent": {"Cu 3d": 58, "F 2p": 38, "the rest": 3}, "shares_of_the_highest_filled_state_percent": {"F 2p": 81, "Cu 3d": 18, "the rest": 1}, "shares_of_the_lowest_empty_state_percent": {"Cu 3d": 58, "F 2p": 37, "Ga 4s": 1, "the rest": 3}}, "ground_state": {"method": "r²SCAN", "program": "our DFT code", "energy_above_hull_meV_per_atom": 21, "magnetic_order": "antiferromagnetic"}, "notes_on_the_results": {"notes": ["The remaining notes are on the crystal's structure and ground state.", "Without a U, the gap in r²SCAN of a compound with moments on an open d shell can be several times too narrow."]}, "run_times": {"this_property": ["Our DFT code, r²SCAN single point with density of states (16 atoms, 6×6×6 k-mesh, 14×14×14 k-mesh for the density of states, spin-polarised): 38 s on 16 vCPUs (AMD EPYC)."]}}